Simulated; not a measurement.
{"material": "A free film of tetragonal (P4₂/nmc) HfO2 with (101) faces, 10 layers of cations thick, at its crystal's own lattice, bare", "series": ["A free film of tetragonal (P4₂/nmc) HfO2 with (101) faces, at its crystal's own lattice, bare. What changes is the thickness.", "A free film of HfO2 with faces that come from the fluorite cube's {111}, 10 layers of cations thick, at its crystal's own lattice, bare. What changes is the phase and its face.", "A free film of a compound in the phase tetragonal (P4₂/nmc) with (101) faces, 10 layers of cations thick, at its crystal's own lattice, bare. What changes is the compound."], "method": "Plane-wave PAW DFT in VASP 6.6.1, with static nuclei and a 600 eV cutoff, on a neutral periodic film of Hf40O80 with 14 Å of vacuum and a dipole correction. It was cut from the crystal's r²SCAN+rVV10 structure (indexed on a cell of 3.565, 3.565 and 5.157 Å at 90.0°, 90.0° and 90.0°), with a face of 7.131 × 7.212 Å at 60.4°. Energies are on a 1×2 k-mesh that is shifted off Γ. Levels are on a 2×2 one with Γ, which can miss a band's edge, and so are HSE06's energies, as differences from r²SCAN+rVV10's. One-shot HSE06 is HSE06's energy and levels on r²SCAN+rVV10's orbitals, without self-consistency. There is no vibrational energy, substrate or electrode. The learned potential PET-MAD, with an electrostatic term of ours, relaxed 256 arrangements of a face on 1 cut between the layers of cations, with the inside held, and then 10 whole films. It also relaxed 3 starts made from the forms that like films take at another thickness or strain, in a smaller cell or in a like compound. With steps from PET-MAD, r²SCAN+rVV10 relaxed 6 structures, and this is the lowest that keeps the phase. The others ended +0.00, +0.00, +0.00, +0.00 and +0.00 eV from it. No larger cell was searched, and no other phase unless this film or a like one fell into it. Every atom was free, with no symmetry. The other functionals' values are single points on that structure and on its crystal's. By our own marks, a film keeps its phase if at most a twentieth of its middle layers' bonds break, as few are new, and as vectors they lie within 0.3 Å of the crystal's on average, and keep 40% of the differences between their lengths. A bond that moves by over 1.2 Å counts as broken.", "known_errors": ["r²SCAN+rVV10's bare surface energies, as means over Wulff shapes, against 17 measured on oxides, nearly all by calorimetry on powders: 28% off on average (our mark is 25%), and 7 are too large in size; the changes between them are 79% off (mark 50%), and 37 of 49 go the right way. This missed our marks. The measurements disagree too: monoclinic ZrO2 has 3.45 J/m² by its heat of solution (Radha et al., 2009), and 1.93 by that of adsorbing water (Drazin and Castro, 2015).", "r²SCAN+rVV10's shifts of the outer atoms, against 18 from diffraction on TiO2, Al2O3, MgO and ZnO: 64% off on average (our mark is 40%), and 12 are too large in size; 16 of 18 have the right sign. This missed our marks.", "The crystals' ionisation energies in HSE06, one-shot or self-consistent, against 9 from photoemission on oxides and GaN: 7% off on average (our mark is 10%), and 3 are too large in size; the changes between them are 71% off (mark 50%), and 24 of 27 go the right way. This missed our marks.", "A search with twice the effort, from another seed, found a lower form, by over 0.02 J/m², in 0 of 40 bare films that keep their phase. The largest gain was 0.00 J/m², or 0% of their mean surface energy.", "The records give the forms so found, but a film with no such start may have missed as much.", "In PBEsol, Quantum ESPRESSO's energies for each area differ from VASP's by 1.1% on average, in 82 of our bare films.", "On average over the 348 of our bare HfO2 films that had both, one-shot HSE06 differs from self-consistent HSE06 by 0.3% in the energy for each area, +0.05 eV (+0.6%) in the ionisation energy and +0.13 eV (+2.5%) in the gap.", "Another code, our DFT code, with its own PAW files, puts the polar, antipolar and tetragonal crystals' r²SCAN+rVV10 energies over the monoclinic's within 2.1 meV per cation of VASP's, and within 3.5%."], "thickness_at_the_crystal's_density_nm": 2.93, "r²SCAN+rVV10_phase": "Of the 160 bonds that its middle has as cut, it has broken 0, and it has made 0 new. As vectors they lie 0.01 Å from the crystal's, and have 99% of the differences between their lengths. The coordination there is 6.8. So it keeps its phase.", "energies": {"about": "The film's energy over that of its crystal, for the area of its two faces, so it's their mean.", "surface_energy_J_per_m2": {"r²SCAN+rVV10": 1.557, "r²SCAN": 1.314, "PBEsol": 1.241, "LDA": 1.476, "one-shot HSE06": 1.196, "spread_as_percent_of_the_main_value": 23}, "the_compound's_usual_phase": "monoclinic (P2₁/c)", "the_film's_energy_over_that_phase's_crystal_meV_per_cation": {"r²SCAN+rVV10": 345.0, "r²SCAN": 330.9, "PBEsol": 307.9, "LDA": 320.5, "one-shot HSE06": 322.4}, "its_own_crystal's_part_of_that_meV_per_cation": {"r²SCAN+rVV10": 127.8, "r²SCAN": 147.5, "PBEsol": 134.8, "LDA": 114.6, "one-shot HSE06": 155.5}}, "r²SCAN+rVV10_stress": {"about": "The film's stress beyond its crystal's, as the mean of its two faces. It's positive where a face would shrink, and x is along the cell's first axis.", "surface_stress_N_per_m": {"xx": 6.06, "yy": 5.34, "xy": -0.06}}, "levels_eV": {"the_top's_vacuum_over_the_bottom's": {"r²SCAN+rVV10": 0.0, "r²SCAN": 0.0, "PBEsol": 0.0, "LDA": 0.0}, "about_the_edges": "Against the vacuum beside each face. The film's own edges are its last filled and first empty levels, wherever in the film they lie. The crystal's edges are those of the bulk, placed by the mean potential at the middle layers' cations, so they leave out surface states and confinement.", "the_film's_own_edges": {"r²SCAN+rVV10": {"top": {"ionisation_energy": 7.15, "electron_affinity": 2.42}, "bottom": {"ionisation_energy": 7.15, "electron_affinity": 2.42}, "gap": 4.73}, "one-shot HSE06": {"top": {"ionisation_energy": 7.9, "electron_affinity": 1.95}, "bottom": {"ionisation_energy": 7.9, "electron_affinity": 1.95}, "gap": 5.95}}, "the_crystal's_edges": {"r²SCAN+rVV10": {"top": {"ionisation_energy": 7.62, "electron_affinity": 2.44}, "bottom": {"ionisation_energy": 7.62, "electron_affinity": 2.44}, "gap": 5.18}, "one-shot HSE06": {"top": {"ionisation_energy": 8.33, "electron_affinity": 1.98}, "bottom": {"ionisation_energy": 8.33, "electron_affinity": 1.98}, "gap": 6.35}}}, "r²SCAN+rVV10_structure": {"about": "Coordinations are Hoppe's effective ones, with their weighted bond lengths. An anion's charge is Bader's, with its hydrogens'. A face's anions are those down to 1.2 Å under its outer layer of cations.", "space_group_within_0.05_A": "P2_1/m", "its_cut_leaves_two_like_faces": true, "the_crystal": {"coordination": 6.8, "bond_A": 2.143, "bader_charge_e": 2.68, "anions": ["8 O on 4 cations at 2.21 Å, -1.34 e"]}, "layers_of_cations_from_the_top": {"coordination": [6.2, 7.0, 6.9, 6.8, 6.8, 6.8, 6.8, 6.9, 7.0, 6.2], "bond_A": [2.154, 2.148, 2.147, 2.144, 2.143, 2.143, 2.144, 2.147, 2.148, 2.154], "bader_charge_e": [2.66, 2.68, 2.68, 2.68, 2.68, 2.68, 2.68, 2.68, 2.68, 2.66]}, "spacings_between_them_A": [2.876, 2.927, 2.931, 2.934, 2.935, 2.934, 2.931, 2.927, 2.876], "their_changes_from_the_crystal's_percent": [-1.9, -0.2, 0.0, 0.0, 0.1, 0.0, 0.0, -0.2, -1.9], "each_face's_anions_and_any_foreign_ones_inside": {"top": ["4 O on 3 cations at 2.22 Å, -1.34 e", "4 O on 4 cations at 2.19 Å, -1.33 e"], "bottom": ["4 O on 3 cations at 2.22 Å, -1.34 e", "4 O on 4 cations at 2.19 Å, -1.33 e"]}, "cell_A": [[7.131, 0.0, 0.0], [3.565, 6.269, 0.0], [0.0, 0.0, 42.0]], "fractional_positions": {"O": "0.2538 0.9933 0.8334; 0.7540 0.9934 0.8333; 0.7759 0.4470 0.8289; 0.2763 0.4470 0.8289; 0.9163 0.6659 0.7978; 0.4161 0.6664 0.7978; 0.4452 0.1093 0.7924; 0.9459 0.1094 0.7924; 0.5861 0.3275 0.7648; 0.0862 0.3277 0.7647; 0.1134 0.7716 0.7591; 0.6138 0.7716 0.7591; 0.2527 0.9936 0.7299; 0.7525 0.9942 0.7298; 0.7820 0.4348 0.7238; 0.2828 0.4350 0.7238; 0.9206 0.6580 0.6954; 0.4207 0.6583 0.6953; 0.4517 0.0955 0.6886; 0.9521 0.0956 0.6886; 0.5888 0.3217 0.6605; 0.0886 0.3222 0.6604; 0.1210 0.7568 0.6538; 0.6217 0.7569 0.6537; 0.2579 0.9833 0.6257; 0.7581 0.9836 0.6256; 0.7905 0.4182 0.6189; 0.2908 0.4183 0.6189; 0.9269 0.6455 0.5907; 0.4269 0.6458 0.5907; 0.4596 0.0797 0.5839; 0.9602 0.0798 0.5839; 0.5960 0.3071 0.5559; 0.0962 0.3073 0.5558; 0.1291 0.7410 0.5490; 0.6293 0.7412 0.5490; 0.2653 0.9687 0.5209; 0.7653 0.9690 0.5208; 0.7982 0.4026 0.5140; 0.2986 0.4028 0.5140; 0.9345 0.6302 0.4860; 0.4347 0.6303 0.4859; 0.4676 0.0640 0.4791; 0.9677 0.0642 0.4791; 0.6038 0.2917 0.4510; 0.1038 0.2919 0.4510; 0.1367 0.7257 0.4442; 0.6370 0.7258 0.4441; 0.2729 0.9531 0.4161; 0.7732 0.9532 0.4161; 0.8060 0.3873 0.4093; 0.3060 0.3874 0.4093; 0.9423 0.6147 0.3811; 0.4424 0.6148 0.3811; 0.4748 0.0494 0.3744; 0.9750 0.0496 0.3743; 0.6114 0.2761 0.3463; 0.1117 0.2761 0.3462; 0.1442 0.7109 0.3396; 0.6442 0.7112 0.3395; 0.2810 0.9374 0.3114; 0.7811 0.9375 0.3114; 0.8121 0.3747 0.3047; 0.3122 0.3748 0.3046; 0.9504 0.5981 0.2762; 0.4507 0.5981 0.2762; 0.4803 0.0389 0.2702; 0.9802 0.0391 0.2701; 0.6191 0.2613 0.2409; 0.1192 0.2614 0.2409; 0.1469 0.7053 0.2353; 0.6469 0.7054 0.2352; 0.2875 0.9237 0.2076; 0.7878 0.9236 0.2076; 0.8164 0.3666 0.2022; 0.3164 0.3669 0.2022; 0.9566 0.5859 0.1710; 0.4568 0.5860 0.1710; 0.4796 0.0396 0.1666; 0.9795 0.0396 0.1666", "Hf": "0.6017 0.2959 0.8139; 0.1018 0.2958 0.8139; 0.0940 0.8095 0.8116; 0.5941 0.8093 0.8116; 0.9351 0.6286 0.7449; 0.4351 0.6286 0.7449; 0.4326 0.1339 0.7436; 0.9326 0.1339 0.7436; 0.2717 0.9560 0.6747; 0.7717 0.9560 0.6747; 0.7703 0.4588 0.6744; 0.2704 0.4587 0.6744; 0.1091 0.2813 0.6049; 0.6091 0.2813 0.6049; 0.1087 0.7820 0.6047; 0.6087 0.7820 0.6047; 0.4474 0.6047 0.5350; 0.9473 0.6047 0.5350; 0.4471 0.1051 0.5349; 0.9472 0.1051 0.5349; 0.7858 0.9278 0.4651; 0.2858 0.9278 0.4651; 0.7855 0.4282 0.4650; 0.2856 0.4282 0.4650; 0.1242 0.2510 0.3953; 0.6242 0.2510 0.3953; 0.1238 0.7517 0.3951; 0.6239 0.7517 0.3951; 0.4627 0.5742 0.3256; 0.9627 0.5742 0.3256; 0.4614 0.0768 0.3253; 0.9614 0.0768 0.3253; 0.8002 0.8991 0.2564; 0.3002 0.8991 0.2564; 0.7976 0.4044 0.2551; 0.2976 0.4044 0.2551; 0.1380 0.2236 0.1884; 0.6380 0.2235 0.1884; 0.1310 0.7372 0.1861; 0.6311 0.7371 0.1861"}}, "run_times": ["a crystal's r²SCAN+rVV10 relaxation in VASP, with steps from PET-MAD (12 atoms): 264 s on 8 vCPUs (AMD EPYC).", "a search of the faces with the learned potential PET-MAD, 2 runs (120 atoms): 304 to 440 s each on 16 vCPUs (AMD EPYC).", "a film's r²SCAN+rVV10 relaxation in VASP, with steps from PET-MAD, 12 runs (120 atoms): 962 to 4,463 s each on 32 vCPUs (AMD EPYC, Intel Xeon).", "relaxations with the learned potential PET-MAD (120 atoms): 136 s on 8 vCPUs (AMD EPYC).", "a film's single points in VASP, in r²SCAN+rVV10, r²SCAN, PBEsol and the LDA, with Bader's charges by critic2 (120 atoms): 3,154 s on 32 vCPUs (AMD EPYC).", "a film's one-shot HSE06 single point in VASP, after one in r²SCAN+rVV10 (120 atoms): 6,245 s on 32 vCPUs (Intel Xeon).", "a crystal's single points in VASP, in r²SCAN+rVV10, r²SCAN, PBEsol and the LDA, with Bader's charges by critic2, 2 runs (12 atoms): 244 to 288 s each on 8 vCPUs (AMD EPYC).", "a crystal's one-shot HSE06 single point in VASP, after one in r²SCAN+rVV10, 3 runs (12 atoms): 135 to 234 s each on 8 vCPUs (AMD EPYC).", "a crystal's r²SCAN+rVV10 relaxation in VASP, with steps from PET-MAD (12 atoms): 473 s on 16 vCPUs (AMD EPYC).", "a crystal's single points in VASP, in r²SCAN+rVV10, r²SCAN, PBEsol and the LDA, with Bader's charges by critic2 (12 atoms): 176 s on 16 vCPUs (AMD EPYC)."]}